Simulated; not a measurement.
{"formula": "Y4Ga2O9", "space_group": "P2_1/c", "property": "point defect", "of": {"defect": "Si on Ga's site", "site": ["Ga", "4e", 0.4463, 0.1678, 0.1209]}, "method": {"name": "r²SCAN supercell at one k-point, searched from several starting structures in PBEsol, corrected for its size, and set against HSE06's band edges", "program": "VASP 6.6.1, with our DFT code for the band edges and the permittivity, and pydefect 0.10.1 for the correction"}, "notes": ["The remaining notes are on the crystal's structure and ground state.", "The gap in r²SCAN is typically 20 to 30% too narrow, by our tests."], "caution": "Some of these results are doubtful; see the notes after them.", "values": {"host_band_gap_eV": 5.34, "stable_charges": null, "transition_levels": [{"charges": "+1/0", "above_valence_band_eV": null, "below_conduction_band_eV": null}], "formation_energy_with_fermi_level_at_valence_band_top_eV": {"+1": -3.71, "0": null}, "formation_energy_with_fermi_level_in_mid_gap_eV": -1.04, "growth_for_these_energies": {"favours_the_defect": "most", "chemical_potentials_from_elements_at_0_K_eV": {"Si": -2.59, "Ga": 0.0}, "in_equilibrium_with": ["the phases into which the crystal would decompose, in its place", "elemental Ga", "solid Y₂O₃ from the Materials Project", "solid Y₃Ga₅O₁₂ from the Materials Project", "solid Y₂SiO₅ from the Materials Project"]}, "unpaired_electrons": {"+1": 0, "0": 1}}, "structure": {"cell": {"a": 7.359, "b": 10.535, "c": 11.307, "beta": 107.87}, "sites": [["Y", "4e", 0.0841, 0.115, 0.4095], ["Y", "4e", 0.236, 0.6183, 0.7201], ["Y", "4e", 0.2741, 0.1001, 0.7995], ["Y", "4e", 0.4079, 0.6309, 0.058], ["Ga", "4e", 0.0851, 0.6729, 0.3914], ["Ga", "4e", 0.4463, 0.1678, 0.1209], ["O", "4e", 0.0251, 0.5149, 0.3266], ["O", "4e", 0.0351, 0.2345, 0.7478], ["O", "4e", 0.1179, 0.7393, 0.5455], ["O", "4e", 0.1882, 0.0058, 0.6052], ["O", "4e", 0.3136, 0.2356, 0.9719], ["O", "4e", 0.3213, 0.7315, 0.387], ["O", "4e", 0.3342, 0.0009, 0.3915], ["O", "4e", 0.4333, -0.0018, 0.141], ["O", "4e", 0.4783, 0.2467, 0.7688]], "relaxed_in": "r²SCAN", "starting_structure": "a calculated one from the Materials Project"}, "ground_state": {"method": "r²SCAN", "program": "our DFT code", "energy_above_hull_meV_per_atom": 29, "magnetic_order": "none"}, "notes_on_the_results": {"notes": ["Charges from +1 to −1 were calculated, in a supercell of 120 atoms whose images lie 11.4 Å apart. There, at one mean-value k-point, away from Γ, VASP relaxed 13 defect structures with PBEsol, and then, with r²SCAN, the best at each charge that the defect held. A relaxation stops, often at its first step in the second functional, once it is predicted to gain under 4 meV more in the first or 8 meV in the second, and that gain is counted. One that runs out of steps may have up to 50 meV left. The size correction (after Kumagai and Oba) uses a static permittivity of 12.8 to 14.7 by axis. Of two sites it is on the one that is lowest at a charge of +1, by 0.13 eV in PBEsol. Its other charges were started only there, and on another site its levels may differ.", "Aligned by the mean electrostatic potential, HSE06's valence-band top lies 0.76 eV below r²SCAN's, and its conduction-band bottom 0.31 eV above r²SCAN's, whose gap is 4.26 eV with the supercell's settings. Unless it is said below, a deep level stays put while those edges move, so its depth changes by that edge's shift.", "At a charge of +1, it has 4 O at 1.62 to 1.66 Å, where Ga had 4 O at 1.81 to 1.86 Å. At a charge of −1, it has 4 O at 1.62 to 1.66 Å, where Ga had 4 O at 1.81 to 1.86 Å, and one Ga atom has moved 0.9 Å away from the defect's site.", "These energies put the crystal 29 meV per atom above its competing phases of other formulas, which is within the functional's error, so it is taken as level with them, which narrows the chemical potentials' range or fixes them.", "The following capture's numbers are only for information, and aren't settled, since the energy of one of its two charges isn't. At a charge of 0 the defect can capture a hole from the valence-band top, which frees 4.37 eV. The atoms then move, by 4.8 amu^½ Å in mass-weighted distance, and give 1.84 eV to phonons, so the emission peaks at 2.53 eV. Of that relaxation, 0.30 eV is the correction for the cell's size, mostly for the ions' polarisation beyond it. The motion and its forces are only those within the cell. By the forces that set off that motion, the phonons' mean energy is 49 meV, and so the Huang–Rhys factor is 38. That makes the band 0.71 eV wide at half its height in the cold, and 0.82 eV at 300 K. The two states' parabolas cross 0.86 eV up, which is the classical barrier to capture without light. Any error in HSE06's gap passes into these energies. This capture is at the level (+1/0), 4.37 eV above the valence-band top and 0.97 eV below the conduction-band bottom. That isn't among the levels above, since the state at a charge of 0 misses being stable by 0.24 eV where it comes nearest. In that state the electron traps itself. 34% of its orbital is on one Ga, with 39% in all on four O nearby. The Ga's 4 bonds to O, of 1.81 to 1.91 Å, lengthen by between 0.04 and 0.32 Å. The Ga moves 0.45 Å relative to those neighbours.", "The charge 0 misses being stable by 0.24 eV. But its electron is taken to move with the conduction-band bottom from r²SCAN to HSE06, which adds 0.31 eV, while those at −1 aren't, in much the same structure. So it may be stable, and its energy and levels aren't settled. Whether a charge more negative than 0 is stable isn't known, since that turns on an energy that this method can't give.", "These numbers aren't settled, and are only for information. The charges that came out stable are +1 and −1. With the Fermi level at the valence-band top, the formation energy came out at 0.66 eV at a charge of 0 and 4.55 eV at −1. A localised carrier's energy is from an orbital of the distorted cell without it, and moves with its band edge from r²SCAN to HSE06. Counted from the valence-band top, the runs put the level (+1/−1) at 4.13 eV.", "O₂ is taken as no richer than at 1000 K and 1 bar, and all else is at 0 K. With the Fermi level less than 3.71 eV above the valence-band top its energy is below zero, so it would form until it had pushed the Fermi level back.", "Only the nearest neighbours are listed, so longer bonds may be left out. HSE06 often makes so wide a gap too narrow, by a few tenths of an eV or, in the widest, by over 2 eV, so levels may lie further from one edge or both than is given, and one just inside the true gap may be missed. The edges' error also passes into the formation energies of charged states, and of those with a shallow or localised carrier."], "on_the_method": {"known_error": "Twenty donors' levels were 0.15 eV from measured ones on average, but the seven deeper than 0.1 eV were 0.4 off and the worst 1.4; formation energies were 0.5 eV off for Schottky and Frenkel pairs, nearly all in halides, and a like calculation of neutral oxygen vacancies was 0.8 eV off."}}, "run_times": {"this_property": ["Our DFT code, r²SCAN single point (60 atoms, 12 k-points): 13 s on 16 vCPUs (Intel Xeon).", "Our DFT code, HSE06 single point with band energies (60 atoms, 6 k-points, bands at 1 k-point): 2.7 min on 32 vCPUs (Intel Xeon).", "Our DFT code, r²SCAN single point with band energies (60 atoms, 24 k-points, bands at 4 k-points): 22 s on 16 vCPUs (Intel Xeon).", "Our DFT code, r²SCAN DFPT Γ-point phonons, permittivity and Born charges with their ground state (60 atoms, 12 k-points, further k-points of its own for the field's response): 8.4 min on 16 vCPUs (Intel Xeon).", "pydefect, finite-size charge corrections, 15 runs: 2 to 5 s each on 4 vCPUs, summing to 43 s.", "Its runs, timed or not, include those on the perfect crystal, and any on an element, but not those behind its hull of competing phases."]}}